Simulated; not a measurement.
{"formula": "YCu4Al8", "space_group": "I4/mmm", "property": "phonon-limited electrical resistivity", "method": {"name": "Harmonic phonons and their coupling to the electrons by linear response in r²SCAN, without spin–orbit coupling, and then the Boltzmann equation, whose result our own script scales to the converged plasma energy", "program": "dft", "known_error": "In our tests it gave 0.35 to 1.6 times the measured resistivities of 37 compounds, and typically 0.85 times."}, "notes": ["The mesh of phonons stands for a supercell 15 Å wide. The electrons' smearing of 0.4 eV, with which the phonons were calculated, can hide a weak charge-density wave. For the sums over the Fermi surface, the phonons and their coupling were interpolated onto a much denser mesh.", "The resistivity that is given without an axis is the inverse of the conductivity's mean over directions, the mean free path is a mean too, and the plasma energy a root mean square.", "In our tests on 20 superconductors, λ in r²SCAN was typically 1.5 times the value inferred from experiment."], "caution": "Some of these results are doubtful; see the notes after them.", "structure": {"cell": {"a": 8.743, "c": 5.094}, "sites": [["Y", "2a", 0, 0, 0], ["Cu", "8f", 0.25, 0.25, 0.25], ["Al", "8i", 0.3484, 0, 0], ["Al", "8j", 0.2806, 0.5, 0]], "relaxed_in": "r²SCAN", "starting_structure": "a calculated one from the Materials Project"}, "values": {"resistivity_300K_microohm_cm": 14, "resistivity_by_axis_300K_microohm_cm": {"a": 14, "c": 13}, "resistivity_rise_300K_percent_per_K": 0.39, "resistivity_77K_microohm_cm": 1.6, "resistivity_of_8nm_wire_along_best_of_three_axes_300K_microohm_cm": 33, "current_weighted_mean_free_path_300K_nm": 14, "drude_lifetime_300K_fs": 18, "electronic_thermal_conductivity_by_wiedemann_franz_300K_W_per_m_K": 54, "plasma_energy_eV": 4.5, "plasma_energy_by_axis_eV": {"a": 4.5, "c": 4.6}, "root_mean_square_fermi_speed_1e6_m_per_s": 0.69, "states_of_both_spins_at_fermi_level_per_eV_per_atom": 0.25, "electron_phonon_coupling_lambda": 0.25, "transport_electron_phonon_coupling": 0.25, "phonon_energy_below_which_half_of_the_transport_coupling_lies_meV": 22, "phonon_energy_below_which_half_of_the_resistivity_at_77K_lies_meV": 17}, "ground_state": {"method": "r²SCAN", "program": "dft", "energy_above_hull_meV_per_atom": 0, "magnetic_order": "none"}, "notes_on_the_results": {"notes": ["In μΩ cm, the resistivity is 1207 times the transport coupling, λ_tr, over the square of the plasma energy in eV, times 0.92 for how fully 300 K excites the phonons, and times 1.01 for the rest: the current favours the states that scatter least, and the bands change within kT of the Fermi level. The rise with temperature and the value at 77 K are by Ziman's formula, which at 77 K lay 10 to 80% above the full Boltzmann equation in our tests.", "The wire is a square one along a, the best of three directions at right angles, whose walls scatter every electron diffusely. Wires in other directions may differ: in our two tests on cubic metals, they gave up to 7% more in NiAl, and about twice as much in ReO₃.", "The mean free path isn't scaled to the converged plasma energy, and its convergence with the mesh for the Fermi surface wasn't checked. With an eighth of the points on the mesh for the Fermi surface, the resistivity comes out within 1%, and the wire's differs by under 1%. The full mesh's density of states is within 3% of the converged one. The phonons' own mesh wasn't refined. The phonons were calculated directly at none of the wavevectors that would double the primitive cell, so an instability there could be missed."]}, "run_times": {"this_property": ["r²SCAN single point, 2 runs (13 atoms): 9 s (45 k-points) and 21 s (500 k-points) on 4 vCPUs (AMD EPYC).", "r²SCAN relaxation (13 atoms, 180 k-points, 4 steps): 8 s on 16 vCPUs (AMD EPYC).", "r²SCAN DFPT electron–phonon coupling with its ground state, Boltzmann resistivity and Eliashberg equations (13 atoms, 6×6×6 k-mesh, 3×3×3 q-mesh, 16×16×16 fine k- and q-mesh): 22 min on 60 vCPUs (Intel Xeon).", "Together these used 22 vCPU-hours."]}}